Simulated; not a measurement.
{"formula": "FeCuZn4", "space_group": "Cmmm", "property": "plasma frequency and Fermi velocity", "method": {"name": "r²SCAN", "program": "The DFT code and BoltzTraP2 26.3.1", "known_error": "In our tests on 28 metals, its plasma frequencies missed the measured ones by 13% in the median and were mostly too high, most of all in the magnets Fe and FeSn, at 1.7 and 2.6 times the measured."}, "notes": ["BoltzTraP2 interpolated the bands from 1089 irreducible k-points. The sums over the Fermi surface are at 300 K, without spin–orbit coupling. The plasma frequency is Drude's, unscreened. All electrons are taken to have one mean free path λ, which isn't calculated. Correlations that make electrons heavier are left out.", "These are the figures of the magnetic order that is given, and can change much with that order.", "The remaining notes are on the crystal's structure and ground state.", "r²SCAN puts the magnetic metals Cr, Fe and Co too low in energy beside many of their compounds, so one that has been made can seem unstable, most of all where that element is among its competing phases.", "r²SCAN can give a metal moments that are too large, or that the real one lacks, and can choose the wrong order."], "values": {"plasma_frequency_eV": 6.81, "rms_fermi_velocity_1e5_m_per_s": 8.85, "resistivity_times_mean_free_path_1e-16_ohm_m2": 10.8, "lowest_plasma_frequency_eV": 6.52, "highest_plasma_frequency_eV": 7.0, "resistivity_times_mean_free_path_along_best_axis_1e-16_ohm_m2": 9.8, "resistivity_times_mean_free_path_along_worst_axis_1e-16_ohm_m2": 12.1, "spin_polarisation_of_current_percent": 66}, "structure": {"cell": {"a": 3.815, "b": 10.714, "c": 3.836}, "sites": [["Fe", "2a", 0, 0, 0], ["Cu", "2c", 0.5, 0, 0.5], ["Zn", "4i", 0, 0.3363, 0], ["Zn", "4j", 0, 0.1573, 0.5]], "relaxed_in": "r²SCAN", "starting_structure": "a calculated one from the Alexandria database"}, "ground_state": {"method": "r²SCAN", "program": "dft", "energy_above_hull_meV_per_atom": 73, "magnetic_order": "ferromagnetic"}, "notes_on_the_results": {"notes": ["The plasma frequency is 7.00 eV along a, 6.90 along c and 6.52 along b, with a root mean square of 6.81.", "The resistivity times λ is 9.80 × 10⁻¹⁶ Ω m² along c, 10.7 along a and 12.1 along b, with a harmonic mean of 10.8.", "The mean plasma frequency is 6.20 eV for the majority spin and 2.82 eV for the minority spin, which add in squares. In these sums the two spins have 0.12 and 0.18 states per eV and atom, with root-mean-square velocities of 12.7 and 4.75 × 10⁵ m/s. With one relaxation time, the current's spin polarisation is 66%, in favour of the majority spin."]}, "run_times": {"this_property": ["r²SCAN single point with band energies, 6 runs (6 atoms, 1,280 k-points, spin-polarised): from 13 s (bands at 320 k-points) to 19 s (bands at 436 k-points) on 16 vCPUs (AMD EPYC), summing to 93 s.", "BoltzTraP2, band interpolation and Boltzmann transport, 3 runs (6 atoms, 9 bands): from 13 s (168 irreducible k-points) to 18 s (1,089 irreducible k-points) on 4 vCPUs (AMD EPYC), summing to 45 s.", "Together these used 28 vCPU-minutes."]}}